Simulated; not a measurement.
{"formula": "Ca2Ni3RhP4", "space_group": "P-4m2", "property": "electric field gradients and quadrupole couplings", "method": {"name": "r²SCAN", "program": "our DFT code", "known_error": "In our tests on 74 crystals, none a known magnet or with a U, 83 quadrupole couplings lay typically 10% from the measured ones, but small ones can be far off, and in four salts with nearly degenerate d orbitals Fe's Mössbauer splittings were mostly 1.6 to 3 times too large."}, "notes": ["The gradients are for atoms at rest. Vzz is the tensor's principal value of largest size. A coupling is the size of eQVzz/h, for the isotope's tabulated quadrupole moment Q (Stone, IAEA, INDC(NDS)-0833, 2021). A site's number counts its element's sites in the structure's order.", "The gradients are those of the magnetic state, whose order, uneven filling of the orbitals or slight distortion can give a site a gradient or an asymmetry that the structure's symmetry forbids. Where it makes a site's atoms differ, the largest is given. An NQR line leaves out the hyperfine field of that order, which would split it.", "The remaining notes are on the crystal's structure and ground state.", "r²SCAN can give a metal moments that are too large, or that the real one lacks, and can choose the wrong order."], "caution": "Some of these results are doubtful; see the notes after them.", "structure": {"cell": {"a": 3.968, "c": 9.339}, "sites": [["Ca", "2g", 0, 0.5, 0.2592], ["Ni", "1a", 0, 0, 0], ["Ni", "2g", 0, 0.5, 0.6157], ["Rh", "1b", 0.5, 0.5, 0], ["P", "1c", 0.5, 0.5, 0.5], ["P", "1d", 0, 0, 0.5], ["P", "2g", 0, 0.5, 0.8593]], "relaxed_in": "r²SCAN", "starting_structure": "a calculated one from the Alexandria database"}, "values": {"sites": {"Ca": {"Vzz_1e21_V_per_m2": -0.25, "asymmetry": 0.43, "Vzz_axis": "at right angles to c", "isotope": "43Ca", "quadrupole_coupling_size_MHz": 0.245, "highest_NQR_line_MHz": 0.052}, "Ni1": {"Vzz_1e21_V_per_m2": -3.67, "asymmetry": 0.0, "isotope": "61Ni", "quadrupole_coupling_size_MHz": 14.4, "highest_NQR_line_MHz": 7.19}, "Ni2": {"Vzz_1e21_V_per_m2": -1.55, "asymmetry": 0.63, "isotope": "61Ni", "quadrupole_coupling_size_MHz": 6.07, "highest_NQR_line_MHz": 3.23}, "Rh": {"Vzz_1e21_V_per_m2": -3.74, "asymmetry": 0.0}, "P1": {"Vzz_1e21_V_per_m2": -5.94, "asymmetry": 0.0}, "P2": {"Vzz_1e21_V_per_m2": -5.91, "asymmetry": 0.0}, "P3": {"Vzz_1e21_V_per_m2": -0.89, "asymmetry": 0.28}}}, "ground_state": {"method": "r²SCAN", "program": "our DFT code", "energy_above_hull_meV_per_atom": 61, "magnetic_order": "antiferromagnetic", "kind_of_order_is_decided_in_this_method": false}, "notes_on_the_results": {"notes": ["The gradient at Ni1 and Ni2 is less sure than the known error says. In our repeats of gradients over 0.3 × 10²¹ V/m² that passed our other checks, our DFT code's and VASP's sizes differed by over a quarter at 17 of 48 sites of Ni and 12 of 44 of Ir, against 4% of all others.", "At Ni1, Ni2, Rh, P1, P2 and P3, a coarser mesh of k-points may change the gradient by up to a quarter, or by 0.04 × 10²¹ V/m² where it is small.", "The remaining notes are on the crystal's structure and ground state.", "The magnetic order is undecided, since the lowest states are too close to rank with confidence."]}, "run_times": {"this_property": ["Our DFT code, r²SCAN single point with electric field gradients, 2 runs (20 atoms, spin-polarised): 45 s (324 k-points) and 97 s (676 k-points) on 16 vCPUs (AMD EPYC)."]}}